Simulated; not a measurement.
{"formula": "ScMg2Zr4", "space_group": "Cmmm", "property": "electric field gradients and quadrupole couplings", "method": {"name": "r²SCAN", "program": "dft", "known_error": "In our tests on 74 crystals, none a known magnet or with a U, 83 quadrupole couplings lay typically 10% from the measured ones, but small ones can be far off, and in four salts with nearly degenerate d orbitals Fe's Mössbauer splittings were mostly 1.6 to 3 times too large."}, "notes": ["The gradients are for atoms at rest. Vzz is the tensor's principal value of largest size. A coupling is the size of eQVzz/h, for the isotope's tabulated quadrupole moment Q (Stone, IAEA, INDC(NDS)-0833, 2021). A site's number counts its element's sites in the structure's order.", "The gradients are those of the magnetic state, whose order, uneven filling of the orbitals or slight distortion can give a site a gradient or an asymmetry that the structure's symmetry forbids. Where it makes a site's atoms differ, the largest is given. An NQR line leaves out the hyperfine field of that order, which would split it."], "caution": "Some of these results are doubtful; see the notes after them.", "values": {"sites": {"Sc": {"Vzz_1e21_V_per_m2": -1.63, "asymmetry": 0.15, "Vzz_axis": "along b", "isotope": "45Sc", "quadrupole_coupling_size_MHz": 8.69, "highest_NQR_line_MHz": 1.86}, "Mg": {"Vzz_1e21_V_per_m2": -0.87, "asymmetry": 0.97, "isotope": "25Mg", "quadrupole_coupling_size_MHz": 4.19, "highest_NQR_line_MHz": 1.11}, "Zr1": {"Vzz_1e21_V_per_m2": 1.3, "asymmetry": 0.94, "isotope": "91Zr", "quadrupole_coupling_size_MHz": 5.52, "highest_NQR_line_MHz": 1.48}, "Zr2": {"Vzz_1e21_V_per_m2": -2.57, "asymmetry": 0.55, "isotope": "91Zr", "quadrupole_coupling_size_MHz": 11.0, "highest_NQR_line_MHz": 3.12}}}, "structure": {"cell": {"a": 3.12, "b": 34.45, "c": 3.102}, "sites": [["Sc", "2a", 0, 0, 0], ["Mg", "4j", 0, 0.2901, 0.5], ["Zr", "4i", 0, 0.1379, 0], ["Zr", "4j", 0, 0.4277, 0.5]], "relaxed_in": "r²SCAN", "starting_structure": "a calculated one from the Alexandria database"}, "ground_state": {"method": "r²SCAN", "program": "dft", "energy_above_hull_meV_per_atom": 105, "magnetic_order": "ferromagnetic", "kind_of_order_is_decided_in_this_method": false}, "notes_on_the_results": {"notes": ["At Mg, Zr1 and Zr2, a coarser mesh of k-points may change the gradient by up to a quarter, or by 0.04 × 10²¹ V/m² where it is small.", "Where the asymmetry is near 1, Vzz's sign and axis say little.", "The remaining notes are on the crystal's structure and ground state.", "The magnetic order is undecided, since the lowest states are too close to rank with confidence. DFT often gives a metal weak moments that the real one lacks, so this one's may not be real."]}, "run_times": {"this_property": ["r²SCAN single point with electric field gradients, 2 runs (7 atoms, spin-polarised): 52 s (1,120 k-points) and 79 s (2,464 k-points) on 16 vCPUs (AMD EPYC)."]}}